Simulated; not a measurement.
{"formula": "Sr3Pt2Si2", "space_group": "Immm", "property": "optical response and colour of a metal", "method": {"name": "r²SCAN", "program": "dft", "known_error": "In our tests on 21 metals, its reflectance near 633 nm missed the measured one by 4 percentage points in the median, but by 19 to 28 in copper, TiN and AuAl₂, and in an earlier test by 38 in VN."}, "notes": ["The spectrum is that of independent particles, without local fields or spin–orbit coupling. The free electrons' damping isn't calculated, but taken as 0.1 eV. The transitions between bands are smeared by 0.1 eV, and their lifetimes, which would smooth peaks and dips, are left out.", "The lowest plasmon is taken as the first energy at which ε₁ rises through zero with an ε₂ under 2, or under 5 if that zero is sharp. The strongest peak of energy loss can lie far higher. Over 8 eV ε₁ often grazes zero, so the plasmon can be many eV wide, and another zero could have counted. Its energy hasn't been tested against measurement."], "values": {"unscreened_plasma_energy_of_free_electrons_eV": 3.33, "least_unscreened_plasma_energy_over_polarisations_eV": 1.5, "polarisation_of_plasmon_and_onset": "along a", "lowest_plasmon_eV": 8.09, "interband_onset_eV": null, "reflectance_percent": {"450 nm": 54, "550 nm": 55, "633 nm": 58, "650 nm": 59}, "permittivity_at_633_nm": {"ε1": -6.7, "ε2": 12}, "interband_ε2": {"0.5 eV": 54, "0.75 eV": 45, "1 eV": 28, "1.25 eV": 21, "1.5 eV": 14, "2 eV": 11, "3 eV": 6.0, "5 eV": 4.3}, "plasmonic_quality_−ε1/ε2_at_633_nm": 0.56, "colour_CIELAB": {"L*": 80, "a*": 1, "b*": 2, "C*": 3}, "sunlight_absorbed_by_an_opaque_piece_percent": 44, "daylight_through_a_10_nm_film_percent": 36, "width_of_hyperbolic_range_eV": 0.77, "absorption_of_a_small_sphere_in_water_um2_per_um3": {"400 to 700 nm": 25, "700 to 1350 nm": 4.6}, "mean_interband_ε2_from_800_to_2500_nm": 31}, "structure": {"cell": {"a": 4.18, "b": 4.741, "c": 18.239}, "sites": [["Sr", "2a", 0, 0, 0], ["Sr", "4j", 0.5, 0, 0.1862], ["Pt", "4j", 0.5, 0, 0.3719], ["Si", "4i", 0, 0, 0.4332]], "relaxed_in": "r²SCAN", "starting_structure": "a calculated one from the Alexandria database"}, "ground_state": {"method": "r²SCAN", "program": "dft", "energy_above_hull_meV_per_atom": 115, "magnetic_order": "none"}, "notes_on_the_results": {"notes": ["A reflectance is a flat surface's at normal incidence, and the colour is that of its mirror reflection in daylight. They and ε are means over polarisations. The film is free-standing, and the sunlight is AM1.5G. The sphere is far smaller than the wavelength, and a value for a range is a mean over photon energy.", "The crystal is so anisotropic that the film is calculated from the whole tensor of ε, and not from its mean. The film's value is the daylight that passes through flat grains which are much wider than the wavelength, averaged over all their orientations, for unpolarised light that falls face on. A single crystal 10 nm thick would pass 31 to 44%, depending on its orientation. A film whose grains are far smaller than its thickness would pass 37%, by Bruggeman's effective medium. We haven't tested either model of the grains against a measured film, and grains of a size between them can give a value outside both.", "The free electrons' plasma energy is 3.33 eV (5.0 along a, 1.5 along b and 2.5 along c). The plasmon is given for light polarised along a, where the crystal conducts best. That polarisation's ε₁ first rises through zero at 4.94 eV, but with an ε₂ of 3.3 that is too damped to count as a plasmon. With such a loss a zero counts only if its width is under a fifth of its energy, and this one's width is 4.38 eV. The lowest zero that is sharp, or has little loss, is the plasmon at 8.09 eV.", "Up to 8 eV, the mean ε₂ of the transitions between bands has a local peak of 3.8 at 7.2 eV. For light polarised along a, the ε₂ of the transitions between bands is already over 1 at 0.3 eV, the lowest energy that is looked at, so no onset is given. A clear window, in which it stays under 1 just above the plasmon, is looked for only where the plasmon lies under 5 eV.", "At 633 nm, by axis, ε is −15 + 12i along a, 6.7 + 7.8i along b and −12 + 15i along c. Depending on the polarisation, it reflects 74% along a, 32% along b and 68% along c, a contrast of 42 points.", "Between 0.5 and 5 eV, a small sphere of it in water absorbs with its most prominent peak at 3.76 eV, where its cross-section for each volume is 73 μm² per μm³ and ε is −3.1 + 2.9i for the polarisation that absorbs most. The sphere's plasmon needs ε₁ near −3.5 and a small ε₂.", "From 1.05 eV to 1.82 eV the crystal is hyperbolic: ε₁ is negative for one polarisation and positive for another, and in both larger in size than ε₂. The loss matters least at 1.78 eV, where ε is −18 + 15i along a, 10 + 8.1i along b and −9.2 + 25i along c. Its lower end is set by the negative ε₁, and just beyond it ε is −46 + 46i along a. Its upper end is set by the positive ε₁, and just beyond it ε is 8.8 + 8.9i along b. The next widest such range is from 2.31 to 2.62 eV."]}, "run_times": {"this_property": ["r²SCAN single point with independent-particle optics (7 atoms, 392 k-points, 196-point k-mesh for the optics, 114 bands, k·p interpolation between the k-points): 98 s on 4 vCPUs (Intel Xeon)."]}}